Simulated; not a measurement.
{"formula": "Na2Mn3Cl8", "space_group": "R-3m", "property": "magnetic ground state among collinear orders", "method": {"name": "r²SCAN+U (U = 1.7 eV on Mn)", "program": "dft", "known_error": "On oxides and halides with a U in our tests, it told rightly whether a magnet has a net moment or is an antiferromagnet in 158 of 184, missed measured ordered moments by 0.3 μB on average, and gave an order to 10 of 11 that really have none. Its competing phases and elements may have used one too. Put on one zero, their energies agreed within 0.13 meV per atom in nine of ten, but about one magnetic run in fifty ended in another state."}, "notes": ["The moments are spins alone, and a site's is that within a sphere whose radius is about 0.4 of its atom's shortest bond.", "A label such as Cl1 counts that element's sites, in the structure's order.", "In our tests on five chlorides and bromides, the gap in r²SCAN with a U was up to 1.5 eV too narrow."], "caution": "Some of these results are doubtful; see the notes after them.", "values": {"magnetic_order": "antiferromagnetic", "kind_of_order_is_decided_in_this_method": false, "net_moment_μB_per_formula_unit": 0.0, "site_moments_μB": {"Mn": [4.51, -4.51], "Cl1": [0.07, -0.07], "Cl2": [0.05, -0.05]}, "list_of_orders": [{"order": "the ground state's order (spins opposed in none of the Mn–Mn pairs at 3.73 Å, none at 6.46 Å and all at 6.88 Å)", "energy_meV_per_magnetic_atom": -0.3}, {"order": "parallel spins", "energy_meV_per_magnetic_atom": 0}, {"order": "spins opposed in 1/3 of the Mn–Mn pairs at 3.73 Å, 2/3 at 6.46 Å and 1/3 at 6.88 Å", "energy_meV_per_magnetic_atom": 0.3}, {"order": "spins opposed in 2/3 of the Mn–Mn pairs at 3.73 Å, 1/3 at 6.46 Å and 2/3 at 6.88 Å", "energy_meV_per_magnetic_atom": 1.2}]}, "structure": {"cell": {"a": 7.46, "c": 19.616}, "sites": [["Na", "6c", 0, 0, 0.3418], ["Mn", "9d", 0.5, 0, 0.5], ["Cl", "6c", 0, 0, 0.0952], ["Cl", "18h", 0.1585, 0.8415, 0.2399]], "relaxed_in": "r²SCAN+U (U = 1.7 eV on Mn)", "starting_structure": "a measured one from the Crystallography Open Database"}, "measured": ["The measured magnetic order is antiferromagnetic, in an incommensurate pattern, at 0.3 K, by neutron diffraction, on a powder (Paddison et al., arXiv:2304.08680, 2023).", "A real order can be non-collinear, or repeat over a longer distance than any of the few arrangements that are calculated."], "ground_state": {"method": "r²SCAN+U", "program": "dft", "energy_above_hull_meV_per_atom": 1}, "notes_on_the_results": {"notes": ["By their coarse meshes of k-points, the list's energies can be several meV off.", "The magnetic order is undecided, since the lowest states are too close to rank with confidence. One of them has a net moment of 15.0 μB per formula unit, and the values are for another. Spins are parallel out to 6.46 Å, and opposed in all of the Mn–Mn pairs at 6.88 Å and in none at 7.46 Å. The spins form alternating (001) layers, 6.5 Å apart.", "This is the lowest state found from seven collinear starts. The list's distances and energies, per Mn, are from rougher runs with fewer k-points, on the structure relaxed from parallel spins. With the full k-points, and relaxed only where that promised a gain, this state lies 0.3 meV per Mn below parallel spins. Relaxing this order promised next to no gain, so its structure is the one to which the parallel start relaxed. The gap depends on the order: in r²SCAN+U and on the same k-points, another state, with a net moment of 15.0 μB per formula unit, has a gap that is 0.06 eV narrower. In the rougher runs, an opposed order at +1.2 meV per Mn has a gap in r²SCAN+U that is 0.36 eV wider than parallel spins'. The list leaves out further states, from +1.3 up."]}}